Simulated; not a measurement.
{"material": "amorphous SiO₂/largely crystalline HfO₂ with an oxide layer of 75% Yb and 25% Be", "family": "dipole layers between amorphous silica and largely crystalline hafnia", "design": {"dopant": "Be", "codopant": "Yb", "share": 75}, "added_cations_1e14_per_cm2": {"Be": 1.81, "Yb": 5.44}, "method": "Learned potentials made this structure. NEP89 quenched the two films, and PET-MAD relaxed them, and then, with every mass set to 25 u, melted the middle of the stack at 5000 K, held it at 3200 K for 4.5 ps, cooled it to 1400 K in 9 ps and then to 100 K, and relaxed it. r²SCAN in VASP at 420 eV (PAW, Γ point, dipole correction) then relaxed it for up to 12 steps, towards 0.12 eV/Å. Atoms tagged 0 stayed where the potentials put them, and those tagged 2 moved as one body. A threshold shift is the vacuum step of a blank, which is the same stack with a layer of HfO₂, less this stack's. The learned potential is poor for open 4f shells, so it melted Lu in place of Yb, and only the DFT relaxation tells the two apart. There Yb is trivalent, with its 4f electrons held in the core, so their levels are left out of the gap. Our DFT code has no PAW file of Eu, Gd or Yb with 4f in the core, so VASP calculated these cells. The undoped ones are our DFT code's.", "check_against_measurements": "This method missed its check: for six elements, differences between mean shifts were 0.32 V off, where 0.25 was allowed and predicting no change gives 0.44. That supports a large change's direction, and not its size. The other quantities are unchecked. No measured shift was compared for Be. No measured shift was compared for Yb.", "limits": "There is no silicon channel, gate metal or fixed charge, and the layer was put at the interface by hand. The potentials have no explicit long-range electrostatics. PET-MAD's energies favour large dipoles more than r²SCAN's do, so it probably exaggerates differences between layers. The slab's free faces can set its gap. The melt's height is fixed by an assumed volume for each oxide, which the added thickness mostly repeats.", "note": "This is one small glass. Its step scatters from glass to glass by 0.6 to 1.2 V, depending on the layer, so only the mean of many is a prediction. A state's shares are of its weight inside VASP's PAW spheres, and another division would give other shares.", "zero_of_the_shifts": "The blank only adds HfO₂ to HfO₂, which should shift nothing, yet its vacuum step lies 0.26 ± 0.05 V from that of the stack with no layer, for an unknown cause. So the zero of these shifts is unsure by about that much, and those from the blank were mostly more negative than the measured ones.", "threshold_shift_of_all_cells_V": {"mean": -0.31, "standard_error": 0.082, "cells": 125, "mean_from_the_stack_with_no_layer": -0.051}, "r2SCAN": {"vacuum_step_hafnia_less_silica_eV": -2.331, "slab_gap_eV": 4.171, "highest_filled_state_shares": {"O": 0.95, "Si": 0.01, "Hf": 0.0, "Yb": 0.04, "Be": 0.0}, "lowest_empty_state_shares": {"O": 0.15, "Si": 0.0, "Hf": 0.83, "Yb": 0.02, "Be": 0.0}, "threshold_shift_V": 0.436, "largest_force_left_eV_per_angstrom": 0.064, "dopants": {"Be": {"effective_coordination_number": 2.81, "oxygen_bond_angstrom": 1.53, "share_of_its_oxygens_on_Si": 0.83, "share_of_its_oxygens_on_Hf": 0.33}, "Yb": {"effective_coordination_number": 4.22, "oxygen_bond_angstrom": 2.142, "share_of_its_oxygens_on_Si": 0.79, "share_of_its_oxygens_on_Hf": 0.33}}, "Si_O_Si_bridges": 37, "oxygens_on_one_Si": 22, "O_O_bonds": 0}, "structure_from_the_learned_potentials": {"cell_angstrom": [10.5, 10.5, 29.0], "elements": "O O O O Si Si O Si Si Si Si O O Si O O O O Si O O O Si O O O Si Si O Si Si Si Si O O O O Si O O O Si O Si O O O O Si O O O O O O Si Si O Si O O O O O Si O O O O Si O O Hf O O O O O O O O O O O O O O Hf O Hf O Hf O O Hf O O O O O Hf Hf O Hf O O O O O Hf O Hf Hf Hf O Hf O Hf O Hf O O O O O O Hf Hf Hf O Hf O O O Hf Hf Hf O O O O Hf Hf O Yb Yb O O O O O O Yb O Be Be Yb O O O Yb Yb O", "tags": "1110011010111111010010010010010001010111011110111000001101001110101001011121111211222112221122121211212122222221122212121212111222121121211211121111111111111111111", "positions_angstrom": [[1.47, 3.384, 10.937], [10.019, 8.514, 12.439], [0.333, 6.502, 14.061], [1.158, 9.436, 7.438], [10.282, 9.322, 8.244], [7.164, 8.454, 14.86], [2.315, 9.902, 15.777], [3.871, 9.848, 6.752], [1.815, 5.906, 14.297], [7.702, 5.45, 6.703], [3.996, 0.148, 9.653], [4.038, 6.834, 10.91], [1.424, 6.006, 11.051], [9.577, 7.314, 13.421], [3.221, 10.014, 13.116], [9.435, 3.986, 15.47], [6.388, 6.367, 6.504], [0.869, 0.343, 12.366], [8.786, 3.986, 9.096], [4.925, 8.612, 6.582], [10.226, 4.658, 9.454], [4.45, 1.598, 9.073], [5.206, 7.167, 7.265], [8.68, 0.213, 11.733], [5.641, 7.363, 8.83], [8.546, 9.056, 5.664], [2.601, 6.96, 11.616], [4.771, 2.083, 7.56], [7.656, 3.997, 5.969], [1.222, 4.701, 10.068], [1.164, 9.407, 5.826], [3.706, 4.853, 8.16], [9.131, 0.048, 6.067], [4.85, 4.917, 9.336], [3.899, 6.18, 7.225], [8.0, 3.548, 10.394], [9.299, 10.493, 7.697], [8.465, 1.212, 13.002], [9.214, 2.656, 12.696], [5.891, 7.517, 15.086], [9.624, 7.906, 7.783], [9.263, 9.284, 11.173], [2.811, 6.572, 13.206], [7.867, 4.29, 15.635], [2.694, 0.402, 10.61], [0.422, 7.996, 5.418], [4.017, 3.503, 15.302], [6.55, 6.053, 11.083], [5.321, 6.312, 10.044], [3.931, 3.467, 7.328], [6.352, 2.299, 7.428], [4.395, 0.877, 6.517], [0.125, 0.099, 5.36], [2.744, 9.601, 5.567], [8.782, 7.931, 14.727], [2.117, 10.024, 11.835], [9.46, 7.758, 6.148], [8.126, 4.198, 18.385], [7.792, 2.586, 6.774], [8.871, 6.288, 5.928], [6.829, 1.545, 13.116], [5.101, 10.041, 10.638], [9.114, 0.722, 14.41], [8.246, 1.367, 5.785], [3.08, 0.218, 14.63], [8.867, 2.793, 7.986], [1.426, 3.024, 16.261], [2.251, 5.004, 8.859], [7.91, 5.144, 8.309], [2.492, 3.176, 15.038], [3.472, 9.816, 8.34], [10.284, 9.459, 9.88], [1.996, 2.433, 18.242], [6.013, 0.694, 17.979], [1.501, 9.522, 23.637], [5.91, 7.744, 17.886], [2.416, 6.046, 15.8], [5.763, 6.061, 19.91], [6.922, 9.15, 13.437], [6.743, 6.024, 23.64], [3.328, 7.651, 17.81], [5.349, 5.064, 17.698], [1.815, 7.772, 21.82], [9.558, 9.527, 23.587], [9.555, 6.031, 23.594], [0.523, 6.076, 19.738], [0.431, 2.546, 19.459], [5.596, 0.774, 23.208], [4.346, 4.282, 21.627], [8.188, 6.028, 22.118], [8.472, 9.578, 19.945], [4.583, 7.75, 19.527], [4.345, 0.774, 21.622], [7.071, 4.276, 21.824], [7.185, 6.073, 18.319], [7.07, 0.776, 21.824], [8.519, 6.07, 19.992], [4.301, 6.034, 23.585], [0.269, 4.711, 17.715], [0.74, 7.87, 17.8], [5.6, 4.276, 23.211], [4.586, 0.774, 19.488], [7.07, 7.776, 21.826], [4.496, 4.421, 19.456], [1.819, 0.774, 21.82], [9.598, 0.776, 21.634], [9.557, 2.526, 23.588], [6.744, 9.526, 23.64], [1.816, 4.278, 21.814], [2.933, 9.524, 22.104], [4.302, 9.527, 23.577], [9.894, 0.685, 19.492], [2.014, 9.52, 18.015], [0.353, 0.774, 23.215], [9.597, 4.278, 21.635], [5.595, 7.775, 23.212], [0.619, 0.547, 17.652], [0.354, 4.275, 23.215], [0.571, 9.535, 19.679], [0.351, 7.773, 23.218], [8.051, 8.335, 10.753], [1.5, 6.021, 23.638], [3.199, 9.495, 19.791], [1.5, 2.528, 23.631], [5.666, 2.692, 19.463], [3.218, 0.839, 17.975], [7.276, 2.306, 18.327], [2.936, 6.026, 22.106], [8.186, 9.526, 22.116], [4.303, 2.527, 23.576], [9.763, 4.365, 19.525], [6.744, 2.526, 23.635], [8.583, 0.624, 17.866], [7.181, 2.91, 16.375], [8.188, 2.526, 22.114], [9.898, 7.816, 19.52], [2.935, 2.527, 22.102], [3.197, 2.473, 19.962], [8.484, 2.315, 19.981], [9.598, 7.773, 21.634], [3.158, 6.111, 19.895], [1.821, 6.095, 18.168], [7.126, 9.433, 18.274], [4.345, 7.774, 21.624], [5.781, 2.396, 14.899], [7.797, 4.343, 12.24], [1.75, 4.23, 13.992], [2.079, 8.469, 11.448], [6.999, 4.139, 14.232], [5.717, 9.481, 19.773], [8.466, 7.796, 18.107], [8.621, 6.32, 12.528], [4.621, 6.518, 16.318], [7.458, 9.473, 16.143], [0.1, 3.963, 16.392], [7.691, 7.055, 11.384], [5.514, 10.329, 12.636], [4.66, 0.582, 14.759], [2.333, 1.724, 14.247], [2.88, 4.267, 18.149], [0.814, 2.393, 12.566], [9.524, 10.175, 16.067], [7.509, 5.677, 16.337]]}, "structure_after_r2SCAN": {"cell_angstrom": [10.5, 10.5, 29.0], "elements": "O O O O Si Si O Si Si Si Si O O Si O O O O Si O O O Si O O O Si Si O Si Si Si Si O O O O Si O O O Si O Si O O O O Si O O O O O O Si Si O Si O O O O O Si O O O O Si O O Hf O O O O O O O O O O O O O O Hf O Hf O Hf O O Hf O O O O O Hf Hf O Hf O O O O O Hf O Hf Hf Hf O Hf O Hf O Hf O O O O O O Hf Hf Hf O Hf O O O Hf Hf Hf O O O O Hf Hf O Yb Yb O O O O O O Yb O Be Be Yb O O O Yb Yb O", "tags": "1110011010111111010010010010010001010111011110111000001101001110101001011121111211222112221122121211212122222221122212121212111222121121211211121111111111111111111", "positions_angstrom": [[1.496, 3.392, 10.935], [10.0, 8.579, 12.399], [0.315, 6.56, 14.0], [1.158, 9.436, 7.438], [10.282, 9.322, 8.244], [7.178, 8.544, 14.756], [2.283, 9.969, 15.699], [3.871, 9.848, 6.752], [1.794, 5.967, 14.23], [7.702, 5.45, 6.703], [3.978, 0.155, 9.634], [4.027, 6.845, 10.893], [1.418, 6.009, 11.053], [9.563, 7.385, 13.377], [3.189, 10.04, 13.063], [9.461, 4.029, 15.331], [6.388, 6.367, 6.504], [0.845, 0.377, 12.339], [8.786, 3.986, 9.096], [4.925, 8.612, 6.582], [10.214, 4.653, 9.494], [4.45, 1.598, 9.073], [5.206, 7.167, 7.265], [8.66, 0.267, 11.637], [5.641, 7.363, 8.83], [8.546, 9.056, 5.664], [2.588, 6.99, 11.579], [4.771, 2.083, 7.56], [7.656, 3.997, 5.969], [1.226, 4.705, 10.065], [1.164, 9.407, 5.826], [3.706, 4.853, 8.16], [9.131, 0.048, 6.067], [4.843, 4.916, 9.344], [3.899, 6.18, 7.225], [7.961, 3.538, 10.366], [9.299, 10.493, 7.697], [8.426, 1.263, 12.897], [9.169, 2.711, 12.626], [5.925, 7.578, 14.966], [9.624, 7.906, 7.783], [9.237, 9.321, 11.119], [2.82, 6.644, 13.182], [7.897, 4.361, 15.514], [2.672, 0.422, 10.575], [0.422, 7.996, 5.418], [4.042, 3.541, 15.18], [6.537, 6.084, 11.076], [5.306, 6.319, 10.033], [3.931, 3.467, 7.328], [6.352, 2.299, 7.428], [4.395, 0.877, 6.517], [0.125, 0.099, 5.36], [2.744, 9.601, 5.567], [8.796, 8.032, 14.691], [2.076, 10.047, 11.784], [9.46, 7.758, 6.148], [8.095, 4.33, 18.297], [7.792, 2.586, 6.774], [8.871, 6.288, 5.928], [6.791, 1.571, 13.037], [5.074, 10.02, 10.609], [9.078, 0.762, 14.304], [8.246, 1.367, 5.785], [3.059, 0.274, 14.55], [8.867, 2.793, 7.986], [1.448, 3.123, 16.16], [2.251, 5.004, 8.859], [7.91, 5.144, 8.309], [2.51, 3.239, 14.932], [3.472, 9.816, 8.34], [10.3, 9.477, 9.872], [1.987, 2.55, 18.123], [6.006, 0.837, 17.832], [1.524, 9.66, 23.448], [5.904, 7.879, 17.725], [2.372, 6.121, 15.742], [5.77, 6.199, 19.725], [6.96, 9.204, 13.318], [6.767, 6.161, 23.45], [3.31, 7.784, 17.675], [5.35, 5.21, 17.528], [1.839, 7.909, 21.631], [9.582, 9.664, 23.398], [9.578, 6.168, 23.405], [0.518, 6.21, 19.573], [0.413, 2.693, 19.307], [5.619, 0.912, 23.019], [4.369, 4.419, 21.438], [8.211, 6.165, 21.928], [8.471, 9.713, 19.778], [4.588, 7.885, 19.36], [4.369, 0.912, 21.433], [7.094, 4.414, 21.635], [7.201, 6.222, 18.145], [7.094, 0.913, 21.634], [8.531, 6.234, 19.808], [4.325, 6.172, 23.396], [0.256, 4.844, 17.553], [0.731, 8.001, 17.662], [5.623, 4.413, 23.022], [4.58, 0.91, 19.314], [7.093, 7.913, 21.637], [4.506, 4.567, 19.278], [1.842, 0.912, 21.63], [9.621, 0.913, 21.444], [9.581, 2.663, 23.399], [6.768, 9.663, 23.45], [1.839, 4.415, 21.625], [2.957, 9.661, 21.914], [4.326, 9.664, 23.388], [9.889, 0.82, 19.327], [2.0, 9.642, 17.895], [0.376, 0.911, 23.025], [9.62, 4.415, 21.445], [5.618, 7.912, 23.023], [0.622, 0.692, 17.547], [0.377, 4.412, 23.026], [0.561, 9.665, 19.527], [0.374, 7.91, 23.029], [8.041, 8.357, 10.693], [1.523, 6.158, 23.449], [3.203, 9.631, 19.64], [1.524, 2.665, 23.442], [5.643, 2.834, 19.292], [3.209, 0.964, 17.825], [7.274, 2.435, 18.213], [2.959, 6.163, 21.917], [8.209, 9.663, 21.927], [4.326, 2.664, 23.387], [9.772, 4.514, 19.353], [6.768, 2.663, 23.446], [8.566, 0.751, 17.72], [7.215, 3.012, 16.281], [8.211, 2.663, 21.925], [9.895, 7.951, 19.344], [2.958, 2.664, 21.912], [3.193, 2.585, 19.804], [8.482, 2.422, 19.826], [9.621, 7.91, 21.444], [3.172, 6.251, 19.731], [1.816, 6.22, 18.015], [7.106, 9.573, 18.12], [4.368, 7.911, 21.435], [5.807, 2.422, 14.83], [7.766, 4.42, 12.161], [1.746, 4.3, 13.911], [2.051, 8.489, 11.405], [6.987, 4.184, 14.146], [5.707, 9.617, 19.602], [8.46, 7.954, 17.934], [8.583, 6.394, 12.52], [4.599, 6.661, 16.191], [7.413, 9.608, 16.008], [0.123, 4.064, 16.252], [7.66, 7.11, 11.358], [5.48, 10.342, 12.58], [4.644, 0.627, 14.678], [2.328, 1.776, 14.171], [2.866, 4.393, 18.028], [0.768, 2.423, 12.533], [9.51, 10.236, 15.958], [7.596, 5.765, 16.21]]}, "run_times": ["melt and quench of 2 cells with the learned potential PET-MAD, 64 runs (163 atoms): 3,358 to 9,322 s each on 4 vCPUs (AMD EPYC).", "r²SCAN relaxation in VASP, 128 runs (163 atoms): 1,114 to 22,033 s each on 16 vCPUs (AMD EPYC, Intel Xeon).", "HSE06 single point in VASP, 4 runs (163 atoms): 1,211 to 2,397 s each on 16 vCPUs (AMD EPYC, Intel Xeon)."]}